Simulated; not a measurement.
{"title": "On bare bixbyite In₂O₃(111), Al(C₂H₅)₃ converts the oxide: one In atom leaves with C₂H₅ ligands, and the rest of the reagent stays", "sort": "conversion", "process": "A model of a step in thermal atomic layer etching. Materials and reagents are varied systematically, so this pair needn't be a known or workable etch.", "surface": "bare bixbyite In₂O₃(111). The reacting atom is one of the top In atoms, chosen for its low coordination. It starts with 5 O as neighbours.", "notation": "Each energy is that of its equation's right side less the left, so it's negative where energy is released. What isn't in square brackets is a gas.", "series": [{"series": "On oxides, Al(C₂H₅)₃ converts the oxide: a metal atom leaves with C₂H₅ ligands, and the rest of the reagent stays", "what_changes": "the surface", "here": "bare bixbyite In₂O₃(111)"}, {"series": "On the (111) face of a bixbyite oxide, Al(C₂H₅)₃ converts the oxide: a metal atom leaves with C₂H₅ ligands, and the rest of the reagent stays", "what_changes": "the compound", "here": "In₂O₃"}], "method": {"slab": "The slab was cut from the bulk crystal, with 3 trilayers, of which the lowest is held. Its back is bare and relaxed. For this record DFT relaxed all but the 40 held atoms of the slab's 120 (In₄₈O₇₂), in a periodic cell of 14.32 by 14.32 Å at 120° (1.78 nm²) that is 27.5 Å high.", "dft": "Plane-wave PAW DFT in our DFT code, with a cutoff of 570 eV (around which the plane waves fade out), the Γ point alone, Gaussian smearing of 0.02 eV and a dipole correction. Each gas is one molecule in a box, at the same cutoff. Structures were converged on r²SCAN+rVV10's own forces, to 0.03 eV/Å unless a doubt says otherwise, by our optimiser, in which a learned potential only chooses the next point. Each energy is then a single point with a search for lower electronic states, magnetic ones included. The values in HSE06-D3(BJ), rev-vdW-DF2, RPBE and ωB97M-V are such single points on r²SCAN+rVV10's structures, and not those methods' own minima or saddles. RPBE has no dispersion term, so can put a state that dispersion binds, as it does a large adsorbed molecule, far too high.", "search": "Each changed surface was searched with the potential PET-MAD-S 1.6, learned from r²SCAN without spin, with D3(BJ) added, in 432 relaxations from random starts, short hot dynamics, ligands placed anew and hops of anions. Only forms in which every ligand is whole and bonded to some metal atom or the new centre, and no other metal atom has moved by over 1.6 Å, were counted. Those counts include a deeper search, from new starts and with more moves of anions, for the surface with 1 Al in place of its In atom. Molecules' shapes and spins were searched with the learned potential OrbMol-v2. DFT relaxed the lowest one or few of each, and its own lowest is given. A lower form may exist."}, "known_errors": ["This sort of step hasn't been checked against measurements on surfaces.", "A search with twice the effort and another seed led DFT to a form of one of the changed surfaces over 0.1 eV lower in 11 of 46 repeated cases (by up to 1.33 eV). Those repeats were made without any deeper search. On halides, slabs with 1.5 to 2.1 times the atoms changed 12 cases' energies by 0.076 eV on average (2.1% of their mean size), and by at most 0.22. VASP, on the same structures and where it found the same total moments, changed 26 cases' energies by 0.035 eV on average (1.3% of their mean size), and by at most 0.18. A finer k-mesh changed 24 cases' energies by 0.007 eV on average (0.2% of their mean size), and by at most 0.08.", "With two or more ligands on the atom, one search alone can miss a far lower form. ", "Molecules and crystals passed our check of the changes between like cases, against measured or tabulated enthalpies, which include the vibrations that these energies lack. r²SCAN+rVV10's mean errors, with their shares of the enthalpies' mean size, were 0.17 eV (5%) for 19 sublimations of halides, 0.10 eV (9%) for 13 gaseous dimers and adducts, 0.31 eV (33%) for 9 gas reactions that each exchange two to four F for Cl (half of it from InF₃ alone) and 0.33 eV (35%) for 4 reactions that form gaseous acetylacetonates. In the first two groups its values mostly lie above the enthalpies. On r²SCAN+rVV10's structures the four shares were 4, 8, 50 and 52% in HSE06-D3(BJ); 11, 10, 39 and 46% in rev-vdW-DF2; 43, 42, 41 and 53% in RPBE; 4, 5, 35 and 24% in ωB97M-V.", "Energies are electronic ones, extrapolated to no smearing, with no zero-point, thermal or entropy terms and no spin–orbit coupling. They hold for this slab and coverage, and the slab's size wasn't varied for this case.", "These are differences between minima. No barrier was calculated, nor any decomposition of the ligands, and each gas is the one written molecule, though some would condense or form larger ones.", "A conversion counts from the free reagent and the bare surface, so it includes the binding of all that stays. The merely adsorbed reagent may lie far lower, so a negative value doesn't show that the oxide is etched."], "values": [{"quantity": "energy of the conversion", "definition": "[the starting surface] + Al(C₂H₅)₃ → [the surface with 1 Al in place of its In atom] + In(C₂H₅)₃", "eV": {"r²SCAN+rVV10": -1.56, "HSE06-D3(BJ)": -1.6, "rev-vdW-DF2": -1.78, "RPBE": -1.84, "ωB97M-V": -1.65}, "agreement": "The 4 methods with dispersion agree on the sign, and span 0.22 eV, or 14% of r²SCAN+rVV10's value. RPBE, without dispersion, has the same sign as r²SCAN+rVV10."}], "states": {"about": "All of these are r²SCAN+rVV10's, unless a key names another method. An atom's number is its place in the cell, and a bonded neighbour is any atom within about 1.3 times the sum of the covalent radii. A slab's gap and edges are those of the whole thin slab at its k-points, surface states and underside included, so they aren't the material's own. Where a molecule has no bound empty level, its LUMO is a state of its box. The dipole is the whole cell's, and is positive where its positive end is on top. Numbers differ from state to state. Positions are those of the reacting atom, its ligands and their bonded neighbours, or of the atoms around a vacancy, with the vacuum along +z.", "each": [{"state": "the starting surface", "formula": "In₄₈O₇₂", "bonded_neighbours_Å": {"In107": "O116 2.10, O78 2.13, O109 2.13, O110 2.15, O89 2.30"}, "bonds_that_tie_it_to_the_surface_Å": {"In107": [2.1, 2.13, 2.13, 2.15, 2.3]}, "bader_charges_e": {"In107": 1.91}, "gap_eV": {"r²SCAN+rVV10": 1.42, "HSE06-D3(BJ)": 2.39}, "band_edges_from_the_vacuum_eV": {"r²SCAN+rVV10": {"highest_filled": -6.51, "lowest_empty": -5.09}, "HSE06-D3(BJ)": {"highest_filled": -7.19, "lowest_empty": -4.8}}, "dipole_e_Å": 0.0, "positions_Å": "O78 5.51 3.12 10.99; O89 3.23 4.23 12.35; In107 5.17 3.21 13.09; O109 6.97 2.15 13.48; O110 5.53 5.29 13.48; O116 3.66 1.83 13.58"}, {"state": "Al(C₂H₅)₃", "formula": "AlC₆H₁₅", "bonded_neighbours_Å": {"Al1": "C9 1.96, C2 1.96, C16 1.96"}, "bader_charges_e": {"Al1": 2.32, "C16": -0.7}}, {"state": "the surface with 1 Al in place of its In atom", "formula": "AlIn₄₇O₇₂", "bonded_neighbours_Å": {"Al120": "O78 1.84, O115 1.85, O108 1.89, O109 1.91, O89 2.22"}, "bonds_that_tie_it_to_the_surface_Å": {"Al120": [1.84, 1.85, 1.89, 1.91, 2.22]}, "bader_charges_e": {"Al120": 2.57}, "gap_eV": {"r²SCAN+rVV10": 1.41, "HSE06-D3(BJ)": 2.39}, "band_edges_from_the_vacuum_eV": {"r²SCAN+rVV10": {"highest_filled": -6.45, "lowest_empty": -5.03}, "HSE06-D3(BJ)": {"highest_filled": -7.12, "lowest_empty": -4.73}}, "dipole_e_Å": 0.04, "positions_Å": "O78 5.48 3.14 11.03; O89 3.28 4.21 12.30; O108 6.79 2.30 13.29; O109 5.55 5.02 13.31; O115 3.91 1.94 13.30; Al120 5.19 3.20 12.84"}, {"state": "In(C₂H₅)₃", "formula": "InC₆H₁₅", "bonded_neighbours_Å": {"In1": "C16 2.18, C2 2.19, C9 2.19"}, "bader_charges_e": {"In1": 1.18, "C2": -0.32, "C9": -0.32, "C16": -0.32}, "homo_lumo_gap_eV": {"r²SCAN+rVV10": 4.12, "HSE06-D3(BJ)": 4.77}, "positions_Å": "In1 9.25 8.85 10.11; C2 9.53 10.09 11.88; C3 10.57 11.20 11.71; H4 9.80 9.43 12.71; H5 8.56 10.51 12.15; H6 10.30 11.89 10.91; H7 11.56 10.80 11.46; H8 10.69 11.80 12.62; C9 10.43 9.24 8.31; C10 10.14 8.30 7.14; H11 10.27 10.28 8.03; H12 11.49 9.17 8.60; H13 9.09 8.38 6.82; H14 10.76 8.53 6.27; H15 10.31 7.26 7.40; C16 7.79 7.22 10.14; C17 7.17 6.96 11.50; H18 8.29 6.32 9.75; H19 7.02 7.46 9.40; H20 6.65 7.84 11.89; H21 7.92 6.69 12.25; H22 6.44 6.14 11.48"}]}, "run_times": ["r²SCAN+rVV10 relaxation in our DFT code, with the learned potential PET-MAD choosing the steps, 2 runs (120 atoms): 39 to 43 s each on 16 vCPUs (AMD EPYC).", "r²SCAN+rVV10 single point in our DFT code, with a search for lower electronic states, 2 runs (120 atoms): 70 to 78 s each on 16 vCPUs (AMD EPYC).", "search for low forms with the learned potential PET-MAD and D3(BJ), 3 runs (120 to 122 atoms): 1,758 to 3,387 s each on 16 vCPUs (AMD EPYC).", "search for low forms with the learned potential PET-MAD and D3(BJ), 2 runs (120 to 122 atoms): 1,525 to 2,192 s each on 32 vCPUs (AMD EPYC).", "rev-vdW-DF2 single point in our DFT code, with a search for lower electronic states, 2 runs (120 atoms): 56 to 71 s each on 16 vCPUs (AMD EPYC).", "RPBE single point in our DFT code, with a search for lower electronic states, 2 runs (120 atoms): 35 to 46 s each on 16 vCPUs (AMD EPYC).", "HSE06-D3(BJ) single point in our DFT code, with a search for lower electronic states (120 atoms): 15 s on one H100.", "ωB97M-V single point in our DFT code, with a search for lower electronic states, 2 runs (120 atoms): 31 to 36 s each on one H200.", "search for a molecule's low forms with the learned potential OrbMol-v2, 2 runs (22 atoms): 101 to 162 s each on 8 vCPUs (AMD EPYC).", "r²SCAN+rVV10 relaxation of a molecule in our DFT code, with the learned potential OrbMol-v2 choosing the steps, 2 runs (22 atoms): 56 to 77 s each on 16 vCPUs (AMD EPYC, Intel Xeon).", "r²SCAN+rVV10 single point of a molecule in our DFT code, with a search for lower electronic states (22 atoms): 109 s on 8 vCPUs (AMD EPYC).", "rev-vdW-DF2 single point of a molecule in our DFT code, with a search for lower electronic states (22 atoms): 58 s on 8 vCPUs (AMD EPYC).", "RPBE single point of a molecule in our DFT code, with a search for lower electronic states (22 atoms): 29 s on 8 vCPUs (AMD EPYC).", "HSE06-D3(BJ) single point of a molecule in our DFT code, with a search for lower electronic states (22 atoms): 11 s on one H200.", "ωB97M-V single point of a molecule in our DFT code, with a search for lower electronic states (22 atoms): 29 s on one H200.", "HSE06-D3(BJ) single point in our DFT code, with a search for lower electronic states (120 atoms): 16 s on one H200.", "r²SCAN+rVV10 single point of a molecule in our DFT code, with a search for lower electronic states (22 atoms): 49 s on 16 vCPUs (AMD EPYC).", "rev-vdW-DF2 single point of a molecule in our DFT code, with a search for lower electronic states (22 atoms): 34 s on 16 vCPUs (Intel Xeon).", "RPBE single point of a molecule in our DFT code, with a search for lower electronic states (22 atoms): 21 s on 16 vCPUs (Intel Xeon).", "HSE06-D3(BJ) single point of a molecule in our DFT code, with a search for lower electronic states (22 atoms): 99 s on 16 vCPUs (AMD EPYC 9755).", "ωB97M-V single point of a molecule in our DFT code, with a search for lower electronic states (22 atoms): 282 s on 16 vCPUs (AMD EPYC 9755)."]}